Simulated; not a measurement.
{"formula": "RbAuSe", "space_group": "Cmcm", "property": "lattice thermal conductivity", "of": {"temperature_K": 600}, "method": {"name": "the phonons' Boltzmann equation with three-phonon, four-phonon and isotope scattering, and wave-like tunnelling between branches, on forces from r²SCAN+rVV10", "program": "The DFT code, phono3py 4.13 and FourPhonon 1.3, with our own scripts for the force constants", "known_error": "In our tests near 300 K, some in PBEsol, crystals that were too anharmonic for this method or had imaginary modes came out at 0.3 to 4 times the measured value."}, "notes": ["Wavevectors q are in the reciprocal axes of the conventional cell. After ≡ comes the shortest equivalent one.", "The values leave out spin–orbit coupling.", "The remaining notes are on the crystal's structure and ground state.", "The gap in r²SCAN+rVV10 is typically 20 to 30% too narrow, by our tests.", "With spin–orbit coupling a gap in r²SCAN+rVV10 is usually too narrow, so it needn't be nearer the real one than the gap without."], "caution": "Some of these results are doubtful; see the notes after them.", "values": {"conductivity_W_per_m_K": null}, "structure": {"cell": {"a": 6.719, "b": 8.348, "c": 6.688}, "sites": [["Rb", "4c", 0, 0.3686, 0.25], ["Au", "4a", 0, 0, 0], ["Se", "4c", 0, 0.788, 0.25]], "relaxed_in": "r²SCAN+rVV10", "starting_structure": "a measured one from the Crystallography Open Database"}, "ground_state": {"method": "r²SCAN+rVV10", "program": "dft", "energy_above_hull_meV_per_atom": 0, "magnetic_order": "none"}, "notes_on_the_results": {"notes": ["The conductivity isn't settled, since in displacements as large as thermal motion's at 600 K the cubic forces are 34.8% of the harmonic ones, and we trust force constants of the lattice at rest only up to 30%. The fitted force constants give no imaginary phonon.", "Its phonons' widths are on average 14.7% of their frequencies, where we trust this perturbation theory only up to 8%. Without four-phonon scattering, whose calculated rates are unsure once they are so high, the mean width would be 7.5%. The solution itself came to 0.42 W/(m K), as a mean over directions. That and the figures below may be far off, and count as no values. In our tests, crystals that were too anharmonic mostly came out at 0.4 to 0.9 times their measured conductivities, but CuI at 4 times. The force constants were fitted to the forces in 156 randomly displaced supercells, with Born charges found by perturbation theory with r²SCAN.", "By direction, the solution came to 0.64 W/(m K) along a, 0.29 along b and 0.35 along c.", "The heat capacity is 1.32 MJ/(m³ K). In displacements as large as classical thermal motion's, the cubic forces are 35% of the harmonic ones. The strongest bonds set that figure, which says little of a loosely held atom. Over all the modes, most of which carry little heat, the phonons' widths are on average 14.7% of their frequencies, and would be 7.5% without four-phonon scattering. Four-phonon collisions make 34% of the scattering of those that carry the heat.", "Half of the heat is carried by phonons below 25 cm⁻¹, and nine tenths below 71, in a spectrum that reaches 243 and whose widest gap runs from 134 to 187. Half is carried by free paths of over 2.2 nm, in modes that hold 4.1% of the heat capacity. Half is carried by phonons that are faster than 1.4 km/s, and half by those that live longer than 1.3 ps. These medians follow whichever modes still carry the heat, so more scattering can raise them. Those figures are of the mean over directions. In the worst one, half of the heat is carried by modes that hold 0.52% of the heat capacity, and the carriers' velocities have a median component that way of 1.1 km/s, and their lifetimes a median of 3.2 ps. In the best, those are 2.6%, 1.6 km/s and 1.0 ps.", "By frequency, in steps of 10 cm⁻¹ from zero, the shares of the heat are 11, 27, 23, 12, 2, 7, 7, 4, 1 and 1%, with 5% above 100. By branch, counted from the lowest at each wavevector, the first 6 carry 25, 29, 15, 6, 3 and 3%, and the other 12 together 20%.", "These are the 8 modes with the largest shares of the heat on this mesh of 2,178 wavevectors, each with its number of equivalent wavevectors, its frequency, speed and lifetime, and their joint share: branch 2 at q = (1/11, 0, 0), ×2, 3 cm⁻¹, 0.77 km/s, 130 ps, 1.1%; branch 3 at q = (1/11, 1/9, 1/11), ×8, 17 cm⁻¹, 2.4 km/s, 4.3 ps, 1.1%; branch 2 at q = (1/11, 1/9, 1/11), ×8, 13 cm⁻¹, 2.3 km/s, 4.5 ps, 1.0%; branch 3 at q = (1/11, 0, 1/11), ×4, 13 cm⁻¹, 2.3 km/s, 6.9 ps, 0.9%; branch 1 at q = (1/11, 1/9, 0), ×4, 7 cm⁻¹, 1.3 km/s, 18 ps, 0.8%; branch 1 at q = (1/11, 0, 1/11), ×4, 7 cm⁻¹, 1.4 km/s, 15 ps, 0.8%; branch 3 at q = (0, 0, 1/11), ×2, 10 cm⁻¹, 2.2 km/s, 12 ps, 0.8%; branch 2 at q = (1/11, 1/9, 2/11), ×8, 14 cm⁻¹, 2.1 km/s, 4.5 ps, 0.7%. The modes nearest Γ also stand for the longer waves that the mesh misses, so their shares, and those of the lowest frequencies, depend on the mesh. The four-phonon rates are sampled at random, so the lifetime and share of a mode that is scattered mostly that way can be far off.", "It would be 75% higher without four-phonon scattering, the same with one isotope of each element, and 9% lower by relaxation times, which treat every collision as resisting the flow. The rise without four-phonon scattering is more than those collisions' share suggests, partly since it rests on modes with little other scattering, which are sampled coarsely. Tunnelling between modes gives 28% of it, or 0.12 W/(m K), which is left out of the shares of the heat above. Our own correction for the longest sound waves, which phono3py's mesh samples poorly, gives 4% of the conductivity. In grains of 100 nm, whose walls scatter every phonon, it is 0.41 W/(m K), or 98% as much. That includes 0.12 W/(m K) of tunnelling, which was calculated again with the walls' scattering added to the modes' widths. Of the heat in those grains, tunnelling aside, half is carried below 26 cm⁻¹ and nine tenths below 72, and the lowest three branches carry 66%. With tunnelling, the conductivity within such a grain is 0.61 W/(m K) along a, 0.28 along b and 0.33 along c. Tunnelling isn't calculated again for the mean values without four-phonon scattering and with one isotope of each element, but is held at 0.12 W/(m K).", "By the fitted force constants, the lowest optical mode at Γ is 19 cm⁻¹, moving the atoms mostly along a, with 52% of its kinetic energy on Se and 48% on Rb; and the lowest mode of the waves that double the cell, at the zone-boundary point q = (1, 0, 0) ≡ (0, 1, 0), is 7 cm⁻¹, moving the atoms mostly along a, with 52% of its kinetic energy on Se and 48% on Rb. Under 40 cm⁻¹ the fit can be off by tens of cm⁻¹, and can hide a weak instability. A mode can be low because its atoms are heavy, so these shares needn't show which atom is held most loosely.", "At 600 K its phonons are strongly damped. Heat then also shifts their frequencies, which is left out, and can change the value by a third or more.", "Its harmonic spectrum, by frozen waves, leaves it unsettled whether any mode is imaginary. The lowest came out at 4i cm⁻¹ at the zone-boundary point q = (1, 0, 0) ≡ (0, 1, 0)."]}, "run_times": {"this_property": ["Drawing of randomly displaced supercells: 1 s on 4 vCPUs (Intel Xeon).", "r²SCAN+rVV10 single point, 52 runs: from 8 s (24 atoms, 12 k-points) to 21 s (30 atoms, 18 k-points) on 16 vCPUs (AMD EPYC), summing to 11 min.", "r²SCAN+rVV10 single point, 108 runs: from 13 s (18 atoms, 12 k-points) to 33 s (30 atoms, 6 k-points) on 4 vCPUs (AMD EPYC), summing to 38 min.", "r²SCAN DFPT permittivity and Born charges with their ground state (6 atoms, 72 k-points, further k-points of its own for the field's response): 23 s on 4 vCPUs (Intel Xeon 6975P-C).", "phono3py and FourPhonon, phonon Boltzmann transport with three-phonon scattering and randomly sampled four-phonon processes, after a fit of force constants to given forces (6 atoms, 2,178 three-phonon q-points): 5.8 min on 16 vCPUs (Intel Xeon).", "Together these used 7.0 vCPU-hours."]}}